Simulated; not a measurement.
{"formula": "CuAl2O4", "space_group": "I4_1/amd", "property": "lattice thermal conductivity", "of": {"temperature_K": 300}, "method": {"name": "the phonons' Boltzmann equation with three-phonon, four-phonon and isotope scattering but none by spins, and wave-like tunnelling between branches, on forces from r²SCAN", "program": "The DFT code, phono3py 4.13 and FourPhonon 1.3, with our own scripts for the force constants", "known_error": "In our test of r²SCAN near 300 K on 44 crystals that are bonded in three dimensions, it lay typically 13% above single crystals' measured values and 50% above polycrystals', and one in ten was off by a factor of 2. None of those was a metal or a magnet, or held hydrogen."}, "notes": ["The crystal is taken as perfectly ordered, and any mixing of its elements on one kind of site, as in a solid solution, would usually lower the conductivity, and greatly if their masses differ widely.", "The conductivity is a mean over directions, for the perfect lattice as it is at 0 K, whether or not that survives to this temperature.", "The force constants were fitted to the forces in 38 randomly displaced supercells, with Born charges found by perturbation theory with PBEsol+U, on the crystal as relaxed in that, with a U of 7 eV on Cu.", "The strongest bonds set the cubic forces' share, which says little of a loosely held atom.", "The carriers' medians are weighted by the heat that each mode carries, and that of the free path needn't be the product of the other two. These medians follow whichever modes still carry the heat, so more scattering can raise them.", "Branches are counted from the lowest at each wavevector.", "The phonons' mesh has 490 wavevectors, and a listed mode's share of the heat is that of all its equivalent wavevectors together. The modes nearest Γ also stand for the longer waves that the mesh misses, so their shares, and those of the lowest frequencies, depend on the mesh.", "Tunnelling between branches is in the conductivity, and is left out of the shares of the heat and of the medians.", "The heat capacity and the diffusivity too are the vibrations' alone.", "Wavevectors q are in the reciprocal axes of the conventional cell.", "The remaining notes are on the crystal's structure and ground state.", "r²SCAN can choose the wrong magnetic order, or give one to a crystal that really has none."], "caution": "The crystal's structure or ground state is in some doubt; see the notes after the results.", "structure": {"origin_choice": 2, "cell": {"a": 5.853, "c": 7.624}, "sites": [["Cu", "4a", 0, 0.75, 0.125], ["Al", "8d", 0, 0, 0.5], ["O", "16h", 0, 0.0379, 0.2531]], "relaxed_in": "r²SCAN", "starting_structure": "a calculated one from the Open Quantum Materials Database"}, "values": {"conductivity_W_per_m_K": 6.2, "conductivity_by_axis_W_per_m_K": {"a": 6.0, "b": 6.0, "c": 6.4}, "isotopically_pure_conductivity_W_per_m_K": 6.2, "conductivity_in_100_nm_grains_W_per_m_K": 4.8, "conductivity_by_axis_within_one_100_nm_grain_W_per_m_K": {"a": 4.9, "b": 4.9, "c": 4.7}, "frequency_below_which_heat_is_carried_in_100_nm_grains_cm-1": {"50%": 153, "90%": 441}, "percent_of_heat_by_the_lowest_three_branches_in_100_nm_grains": 42, "lattice_thermal_diffusivity_mm2_per_s": 2.0, "isochoric_heat_capacity_MJ_per_m3_K": 3.08, "heat_carriers": {"median_free_path_nm": 8.2, "median_speed_km_per_s": 4.0, "median_lifetime_ps": 2.3, "percent_of_heat_capacity_that_carries_half_the_heat": 1.5}, "frequency_below_which_heat_is_carried_cm-1": {"50%": 114, "90%": 399}, "percent_of_heat_by_frequency_cm-1": {"0 to 100": 46, "100 to 200": 22, "200 to 300": 12, "300 to 400": 10, "400 to 500": 5, "500 to 600": 3, "over 600": 2}, "percent_of_heat_by_branch": {"1": 18, "2": 19, "3": 17, "4": 9, "5": 4, "6": 1, "7 to 42": 32}, "modes_that_carry_the_most_heat": [{"branch": 1, "at": "q = (1/7, 0, 0)", "equivalent_wavevectors": 4, "frequency_cm-1": 36, "speed_km_per_s": 4.4, "lifetime_ps": 47, "percent_of_heat": 7.7}, {"branch": 2, "at": "q = (1/7, 0, 1/5)", "equivalent_wavevectors": 8, "frequency_cm-1": 54, "speed_km_per_s": 4.3, "lifetime_ps": 21, "percent_of_heat": 5.9}, {"branch": 2, "at": "q = (0, 0, 1/5)", "equivalent_wavevectors": 2, "frequency_cm-1": 41, "speed_km_per_s": 4.6, "lifetime_ps": 37, "percent_of_heat": 3.7}, {"branch": 1, "at": "q = (0, 0, 1/5)", "equivalent_wavevectors": 2, "frequency_cm-1": 41, "speed_km_per_s": 4.6, "lifetime_ps": 37, "percent_of_heat": 3.7}, {"branch": 4, "at": "q = (1/7, 1/7, 0)", "equivalent_wavevectors": 4, "frequency_cm-1": 97, "speed_km_per_s": 8.1, "lifetime_ps": 7.7, "percent_of_heat": 3.7}, {"branch": 3, "at": "q = (0, 0, 1/5)", "equivalent_wavevectors": 2, "frequency_cm-1": 59, "speed_km_per_s": 6.5, "lifetime_ps": 16, "percent_of_heat": 3.1}, {"branch": 3, "at": "q = (1/7, 0, 0)", "equivalent_wavevectors": 4, "frequency_cm-1": 67, "speed_km_per_s": 6.6, "lifetime_ps": 6.9, "percent_of_heat": 2.5}, {"branch": 1, "at": "q = (1/7, 0, 1/5)", "equivalent_wavevectors": 8, "frequency_cm-1": 41, "speed_km_per_s": 3.0, "lifetime_ps": 13, "percent_of_heat": 1.8}], "heat_capacity_weighted_anharmonic_linewidth_percent_of_frequency": 2.6, "cubic_forces_at_classical_thermal_displacements_percent_of_harmonic": 14, "four_phonon_percent_of_heat_carrying_phonons_scattering": 10, "tunnelling_percent_of_conductivity": 12}, "ground_state": {"method": "r²SCAN", "program": "dft", "energy_above_hull_meV_per_atom": 65, "magnetic_order": "antiferromagnetic"}, "notes_on_the_results": {"notes": ["The forces are those of the antiferromagnetic state that was calculated, at 0 K. Its spins then have less symmetry than the crystal, so the fit averages the force constants over their domains, and misses the harmonic forces by 1.7%. Heat that the spins carry is left out, and so is their scattering of phonons. That scattering would lower the lattice's part, above all where the spins are disordered. In our test at 300 K, MnF₂, MnO and MnTe, and NiO and Fe₂O₃ with a U, came out at 0.7 to 1.4 times their measured conductivities, but Cr₂O₃ at 3.4 times.", "The conductivity would be 11% higher without four-phonon scattering, and unchanged in the relaxation-time approximation.", "Our own correction for the longest sound waves, which phono3py's mesh samples poorly, gives 13% of the conductivity.", "The grains' walls are taken to scatter every phonon. The conductivity in grains includes 0.77 W/(m K) of tunnelling, which was calculated again with the walls' scattering added to the modes' widths. The values by axis within one grain include tunnelling.", "Tunnelling isn't calculated again for the mean values without four-phonon scattering and with one isotope of each element, but is held at 0.77 W/(m K).", "By the fitted force constants, the lowest optical mode at Γ is 73 cm⁻¹, moving the atoms mostly along c, with 60% of its kinetic energy on Cu, 28% on O and 12% on Al; and the lowest mode of the waves that double the cell, at q = (1/2, 1/2, 0), is 65 cm⁻¹, moving the atoms mostly along c, with 86% of its kinetic energy on Cu. A mode can be low because its atoms are heavy, so these shares needn't show which atom is held most loosely. But a separate calculation by frozen waves gave 58 cm⁻¹ for the lowest optical mode at Γ and 52 cm⁻¹ for the lowest mode of the waves that double the cell. So at least one of the two calculations is off there, and the conductivity may be too.", "A separate calculation of its harmonic spectrum, by frozen waves, found no imaginary mode at its own wavevectors.", "The remaining notes are on the crystal's structure and ground state.", "Without a U, the gap in r²SCAN of a compound with moments on an open d shell can be several times too narrow."]}, "run_times": {"this_property": ["Drawing of randomly displaced supercells: 2 s on 4 vCPUs (Intel Xeon).", "r²SCAN single point, 42 runs (spin-polarised): from 79 s (84 atoms, 3×3×3 k-mesh) to 6.7 min (140 atoms, 36 k-points) on 16 vCPUs, summing to 2.4 h.", "PBEsol+U single point, 2 runs (28 atoms, 36 k-points, spin-polarised): 12 to 14 s each on 4 vCPUs (AMD EPYC).", "PBEsol+U single point (28 atoms, 150 k-points, spin-polarised): 12 s on 16 vCPUs (AMD EPYC).", "PBEsol+U search for the lowest filling of the orbitals (28 atoms, 18 k-points, spin-polarised, light settings): 69 s on 4 vCPUs (AMD EPYC).", "PBEsol+U relaxation (28 atoms, 36 k-points, spin-polarised, 5 steps): 10 s on 16 vCPUs (AMD EPYC).", "PBEsol+U single point with band energies, 4 runs (28 atoms, 150 k-points, spin-polarised): from 13 s (bands at 6 k-points) to 23 s (bands at 71 k-points) on 16 vCPUs (AMD EPYC), summing to 68 s.", "PBEsol+U DFPT permittivity and Born charges with their ground state (28 atoms, 64 k-points, 64-point k-mesh for the field's response in a reduced basis, spin-polarised): 5.4 min on 16 vCPUs (AMD EPYC).", "phono3py and FourPhonon, phonon Boltzmann transport with three-phonon scattering and randomly sampled four-phonon processes, after a fit of force constants to given forces (14 atoms, 490 three-phonon q-points): 2.6 min on 16 vCPUs (AMD EPYC).", "Together these used 40 vCPU-hours."]}}